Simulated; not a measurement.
{"formula": "BaS", "space_group": "Fm-3m", "property": "the elastic constants, and the bulk, shear and Young's moduli", "method": {"name": "small strains, starting from the crystal as relaxed in r²SCAN+D4", "program": "our DFT code", "run_in": "r²SCAN+D4", "as_run": ["Our DFT code strained the relaxed crystal, in r²SCAN+D4."], "in_general": "The cell is strained slightly along each independent direction, its atoms are relaxed, and the elastic constants are read from the stresses, in the ground state's own method and magnetic order. The moduli are Hill's means for a dense polycrystal at 0 K. They say how a perfect crystal gives at first, and nothing of when it yields or breaks. Our DFT code, VASP or ABINIT gives the forces and stresses, and our own scripts fit the constants to them. Outside our DFT code they also relax the atoms, and they correct VASP's stress for its cutoff."}, "notes": ["Our DFT code strained the relaxed crystal, in r²SCAN+D4."], "structure": {"cell": {"a": 6.406}, "sites": [["Ba", "4a", 0, 0, 0], ["S", "4b", 0.5, 0.5, 0.5]], "relaxed_in": "r²SCAN+D4", "starting_structure": "a measured one from the Crystallography Open Database"}, "values": {"bulk_modulus_in_GPa": 46, "shear_modulus_in_GPa": 26, "Young's_modulus_in_GPa": 66}, "notes_on_the_results": {"notes": ["Elastic constants in GPa (atoms relaxed under strains of about 1%): C₁₁ = 102, C₁₂ = 17.4, C₄₄ = 19.0.", "A polycrystal, by Hill's mean: bulk modulus 45.6 GPa, shear modulus 26.4 GPa, Young's modulus 66.3 GPa, Poisson's ratio 0.26.", "A scan of these strained cells with the program dftd4 found no sharp step in D4."]}, "run_times": {"this_calculation": ["Our DFT code, r²SCAN+D4 relaxation in a fixed cell for the elastic constants, 3 runs (2 atoms, 7×7×7 k-mesh, 1 step): 1 to 4 s each on 4 vCPUs, summing to 8 s.", "dftd4, D4 dispersion coefficients under strain (2 atoms): 1 s on 4 vCPUs (AMD EPYC).", "Together these used 36 vCPU-seconds."]}}